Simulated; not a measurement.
{"formula": "Co2P2O7", "space_group": "P-1", "property": "altermagnetism and spin splitting", "method": {"name": "r²SCAN+U (U = 2.3 eV on Co)", "program": "dft", "known_error": "Its classing of a given order agreed with a second analysis for all 137 antiferromagnets in our tests, so it is as sure as the calculated order and structure."}, "notes": ["The remaining notes are on the crystal's structure and ground state.", "The crystal's structure is within 0.1 Å of space group C2/m.", "In our tests on oxides, the gap in r²SCAN with a U missed measured ones by 0.5 eV on average, and was about as often too wide as too narrow.", "r²SCAN+U can choose the wrong magnetic order, or give one to a crystal that really has none."], "values": {"is_altermagnet": false, "largest_spin_moment_within_a_sphere_μB": 2.63}, "structure": {"cell": {"a": 4.496, "b": 5.278, "c": 5.306, "alpha": 103.89, "beta": 97.86, "gamma": 98.05}, "sites": [["Co", "2i", 0.4953, 0.3082, 0.6871], ["P", "2i", 0.0926, 0.7794, 0.7838], ["O", "1a", 0, 0, 0], ["O", "2i", 0.2126, 0.379, 0.376], ["O", "2i", 0.2757, 0.6173, 0.9258], ["O", "2i", 0.2803, 0.9233, 0.6241]], "relaxed_in": "r²SCAN+U (U = 2.3 eV on Co)", "starting_structure": "a calculated one from the Materials Project"}, "ground_state": {"method": "r²SCAN+U", "program": "dft", "energy_above_hull_meV_per_atom": 8, "magnetic_order": "antiferromagnetic"}, "notes_on_the_results": {"notes": ["In the calculated order, spins are opposed in all of the Co–Co pairs at 3.16 Å and in all at 3.39 Å. The real crystal's pattern can be another.", "It isn't an altermagnet, since a translation takes one spin's atoms to the other's, which makes the two spins' bands the same at every k-point. None of the orders that were searched is one.", "The remaining notes are on the crystal's structure and ground state.", "The crystal lies 8 meV per atom above another structure of this formula, a measured one (COD 2006658) in space group P2_1/c."]}}